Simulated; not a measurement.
{"formula": "Mn5Fe4O12", "space_group": "P-1", "property": "Bader charges", "method": {"name": "r²SCAN+U (U = 1.7 eV on Mn and 2.5 eV on Fe), with Bader's analysis of the density", "program": "our DFT code", "known_error": "In our tests on over 100 crystals, our DFT code's and VASP's mean charges of an element differed by 0.01 e in the median, and by about 0.3 e at most, in perchlorates, where our DFT code's match a calculation with all the electrons."}, "notes": ["Sites are numbered by element in the order of the structure's list, and are given only where an element's atoms differ by 0.05 e or more.", "A Bader charge is not an oxidation state: in a salt it's usually smaller, and in an alloy it also counts how the atoms share the space.", "Our own script averages the atoms' charges, and gives any maximum of the density on a bond between two like atoms of a non-metal or metalloid to those atoms.", "The remaining notes are on the crystal's structure and ground state.", "In our tests on oxides, the gap in r²SCAN with a U missed measured ones by 0.5 eV on average, and was about as often too wide as too narrow.", "r²SCAN+U can choose the wrong magnetic order, or give one to a crystal that really has none."], "structure": {"cell": {"a": 5.953, "b": 6.068, "c": 14.787, "alpha": 91.75, "beta": 90.39, "gamma": 118.72}, "sites": [["Mn", "1a", 0, 0, 0], ["Mn", "1e", 0.5, 0.5, 0], ["Mn", "2i", 0.1622, 0.3368, 0.5415], ["Mn", "2i", 0.1677, 0.8356, 0.6668], ["Mn", "2i", 0.1728, 0.3344, 0.7907], ["Mn", "2i", 0.4957, 0.0054, 0.8754], ["Fe", "1c", 0, 0.5, 0], ["Fe", "1f", 0.5, 0, 0.5], ["Fe", "2i", 0.1664, 0.3303, 0.1665], ["Fe", "2i", 0.3319, 0.1641, 0.3334], ["Fe", "2i", 0.3323, 0.664, 0.3332], ["O", "2i", 0.0076, 0.0336, 0.2542], ["O", "2i", 0.0276, 0.4986, 0.2495], ["O", "2i", 0.1356, 0.8203, 0.9251], ["O", "2i", 0.1564, 0.332, 0.4034], ["O", "2i", 0.1857, 0.3574, 0.9277], ["O", "2i", 0.1944, 0.8549, 0.4108], ["O", "2i", 0.2966, 0.1562, 0.082], ["O", "2i", 0.3238, 0.6275, 0.0807], ["O", "2i", 0.3426, 0.7046, 0.5877], ["O", "2i", 0.3633, 0.1716, 0.5827], ["O", "2i", 0.4699, 0.4724, 0.2559], ["O", "2i", 0.4918, 0.0031, 0.7371]], "relaxed_in": "r²SCAN+U (U = 1.7 eV on Mn and 2.5 eV on Fe)", "starting_structure": "a calculated one from the Materials Project"}, "values": {"mean_charges_e": {"Mn": 1.64, "Fe": 1.89, "O": -1.31}, "charges_of_unlike_sites_e": {"Mn1": 1.82, "Mn2": 1.81, "Mn3": 1.53, "Mn4": 1.81, "Mn5": 1.53, "Mn6": 1.53}, "mean_basin_volumes_Å3": {"Mn": 10.2, "Fe": 7.7, "O": 12.7}}, "ground_state": {"method": "r²SCAN+U", "program": "our DFT code", "energy_above_hull_meV_per_atom": 8, "magnetic_order": "ferrimagnetic"}, "run_times": {"this_property": ["Our DFT code, r²SCAN+U single point with Bader charges (42 atoms, 96 k-points, spin-polarised): 6.1 min on 16 vCPUs (Intel Xeon)."]}}